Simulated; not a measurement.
{"step": "Ir(acac)(CO)2* + O* → Ir(acac)(CO)* + CO2*", "covered_by": "O*, 12 in the cell, or 7.4 a nm²", "abbreviations": {"acac": "acetylacetonate, C5H7O2"}, "face": "Ir(111)", "about": "Part of a network of reactions for the thermal atomic layer deposition of Ir on itself. The slab was cut from the crystal at rev-vdW-DF2's lattice (a = 3.859 Å), and is 11.1 Å thick, with its lowest 67% of atoms held. In rev-vdW-DF2's tests of this slab with Cl, CO and an adatom, a finer k-mesh than the energies' moved an energy of adsorption by up to 0.02 eV (1.0%), a wider cell (where the site was the same) by 0.05 eV (2.3%), and more held layers by 0.06 eV (2.9%), where the percentages are of those energies' mean size.", "method": "Plane-wave PAW DFT in our DFT code. rev-vdW-DF2 made the structures and vibrations, from starts that learned potentials proposed, and r²SCAN+rVV10, optB88-vdW and RPBE are single points on those structures. optB88-vdW is close kin to rev-vdW-DF2, so their agreement shows little. RPBE has no dispersion, so it binds large fragments too weakly, to the slab and to each other. A star marks what is adsorbed. Energies are electronic, with no zero-point energy unless they say so. PET-MAD ran with D3 dispersion. The slab is Ir150, with its lowest 100 atoms held, in a cell of 1.61 nm² by 30 Å, with a dipole correction. Its k-mesh is 2×2 shifted for structures and 3×3 shifted for energies, which are extrapolated from a Gaussian smearing of 0.2 eV. Each energy had a search for lower electronic states. rev-vdW-DF2's also tested for a magnet, and the other methods have spin only where it found one. In a bond or a structure the slab's atoms are marked (s) and the layer's (l), and z is from the slab's highest atom under the layer alone. Atoms count as bonded within 1.22 times the sum of their covalent radii plus 0.1 Å, and hollows of different stacking aren't told apart. Wavenumbers are with the slab held still, so by the reduced mass the stretch of a bond to one of its atoms is too low, by up to about half where that atom is much the lighter. The layer is held still too, so the stretch of a heavy atom's bond to one of its light atoms can be several times too low. The layer's copies are spectators, and whatever the equation names is added to them. Every structure has that same count, which stay whole on the slab but are arranged anew, and its energy is taken against the layer alone, as its own search arranged it, which needn't be the lowest way. What is added can squeeze the spectators into the rest of a small cell, which can cost more than on a wide face at this coverage. Only a metal atom that is added, bare or in a complex, may bond to spectators, and not if one of its ligands is their like. Any other bond to one counts as another species, and so as another step. Whether such a layer would form, or last at a process's temperature, isn't tested here. Each reactant and product is at its lowest found, in a cell of its own with the whole layer. But Ir(acac)(CO)2* was sought by landing the free molecule, so a lower form may lie behind a barrier. A path may pass through such a form, and the values still count from the given one.", "the_layer_alone_in_rev-vdW-DF2": {"copies_by_their_bonds": {"O to 3 Ir": 12}}, "search": "The learned potential PET-MAD began 18 scans and 40 guesses with the bonds half made, tried tops in 48 further arrangements of the spectators, and refined the lowest. Another search began from a low pose of Ir(acac)(CO)2* that DFT had relaxed. DFT tried only the lowest few paths, and a lower one may exist. Moves between sites, of the spectators too, are taken to be faster than the step.", "known_errors": ["Against 15 barriers of small molecules on Ru, Rh, Ir and NiAl, derived from measurements (three are those of functionals that match molecular beams, one of them RPBE), the mean absolute error was 0.41 eV (46% of the mean size) in rev-vdW-DF2, 0.50 (55%) in r²SCAN+rVV10, 0.35 (39%) in optB88-vdW and 0.16 (18%) in RPBE. On average rev-vdW-DF2 put the 7 from the gas 0.56 eV (77%) too low, the 5 splittings on the surface 0.29 eV (31%) too low and the 3 recombinations 0.28 eV (22%) too high. In rev-vdW-DF2, 29 differences between them of over 0.2 eV (0.87 on average) were 58% off, and 86% had the right sign. So rev-vdW-DF2 missed our pass mark (0.2 eV and 25%, with differences under 50% off and 85% right in sign). RPBE met it. Trends between faces are barely tested. No measured case had a halogen, a precursor or a large ligand, or was on Mo or a silicide.", "In all 26 whole reactions that were checked against tabulated enthalpies (of metal halides, carbonyls and RuO₄), all four methods put the way from the gaseous precursor to the film too far uphill, by a mean 1.6 to 1.9 eV a molecule (47% to 57% of the mean size). Their spread doesn't show this error, and how it's shared among the steps is unknown.", "That check is of clean faces. Among spectators only two values were checked, water's binding among O on Ru and CO's barrier to burning among O on Rh (with 0.44 of a layer, against the measured 0.5), and the mean absolute error was 0.18 eV (20% of the mean size) in rev-vdW-DF2, 0.33 (37%) in r²SCAN+rVV10, 0.18 (21%) in optB88-vdW and 0.27 (30%) in RPBE. These are too few for a pass.", "A lower arrangement may exist. A fragment that is no step's reactant has seldom had such a start.", "Of 161 random states and tops on covered faces, a search twice as long from another seed found one lower by over 0.1 eV for 29 (18%), by 1.12 eV at most, and only a higher one for 25. It found one for 1 of the 2 that had none.", "In 14 random cases with no spin in the narrower cells, VASP's r²SCAN+rVV10 gave the saddles' heights over their two ends within 0.008 eV of this program's on average (1.0% of their mean size), and 0.04 eV at worst."], "outcome": "The top is a saddle that was converged on DFT's forces, with a negative curvature along its mode. DFT relaxations from its two sides gave the structures before and after it. Those could stop at 0.05 eV/Å, so either may be a shelf and no true minimum.", "top_above_the_reactants_eV": {"covered": {"rev-vdW-DF2": 1.72, "r²SCAN+rVV10": 1.86, "optB88-vdW": 1.62, "RPBE": 1.54, "range": "0.32 eV, 19% of their mean size (0.24 eV without RPBE)"}, "clean": {"r²SCAN+rVV10": 1.59, "optB88-vdW": 1.56, "RPBE": 2.08}}, "rise_of_the_top_from_the_clean_face_eV": {"r²SCAN+rVV10": 2.1, "optB88-vdW": 1.91, "RPBE": 1.58, "signs": "agree"}, "rates": {"about": "By transition-state theory, at kT/h over the highest in free energy of the top and the two sides, with no tunnelling, diffusion or count of equivalent paths. Where two fragments meet, a constant is per site, and is to be multiplied by both coverages. The adsorbate's atoms vibrate harmonically on a rigid slab, with imaginary modes and those under 50 cm⁻¹ raised to that, which understates the entropy of what is loosely bound. They leave out the layer's own vibrations and the entropy of its arrangements. The products apart have no energy here, so no rise to them is counted.", "°C": [200, 300, 400], "forward": {"rev-vdW-DF2_zero_point_change_to_the_top_eV": -0.05, "rev-vdW-DF2_prefactor_over_the_top_at_300_°C_per_s": "1.8e+14", "log10_rate_constant_per_s": {"rev-vdW-DF2": [-3.7, -0.5, 1.8], "r²SCAN+rVV10": [-5.2, -1.7, 0.7], "optB88-vdW": [-2.6, 0.4, 2.6], "RPBE": [-1.8, 1.1, 3.1], "range": [3.4, 2.8, 2.4], "range_without_RPBE": [2.6, 2.1, 1.9]}}}, "in_rev-vdW-DF2": {"apart": {"Ir(acac)(CO)2*": "Ir to 3 Ir; C to 1 Ir (×2)", "O*": "O to 3 Ir"}, "along_the_path": {"before": {"eV_against_the_top_on_the_structures_mesh": -1.6, "parting_Ir1–C18_Å": 2.05, "forming_C18–O20_Å": 3.01, "bonded": "Ir to 3 Ir; C to 1 Ir (×2); O to 3 Ir"}, "top": {"eV_against_the_top_on_the_structures_mesh": 0.0, "parting_Ir1–C18_Å": 3.05, "forming_C18–O20_Å": 1.9, "bonded": "Ir to 3 Ir; C to 1 Ir; O to 2 Ir"}, "after": {"eV_against_the_top_on_the_structures_mesh": -0.9, "parting_Ir1–C18_Å": 3.29, "forming_C18–O20_Å": 1.31, "bonded": "Ir to 3 Ir; C to 1 Ir; O to 1 Ir"}}, "at_the_top": {"bonds_to_the_slab_Å": {"Ir1–Ir(s)": [2.55, 2.64, 2.88], "C18–Ir(s)": [1.94], "O20–Ir(s)": [2.03, 2.08]}, "own_bonds_Å": {"C2–C6": 1.5, "Ir1–O7": 2.04, "C6–O7": 1.29, "C6–C8": 1.4, "C8–C10": 1.4, "C10–C11": 1.5, "Ir1–O15": 2.09, "C10–O15": 1.28, "Ir1–C16": 1.86, "C16–O17": 1.15, "C18–O19": 1.16}, "bader_charge_e": -0.32, "bader_charges_e": {"Ir1": 0.75, "C2": 0.03, "C6": 0.7, "O7": -1.01, "C8": -0.02, "C10": 0.74, "C11": 0.02, "O15": -1.05, "C16": 1.0, "O17": -1.08, "C18": 1.08, "O19": -1.08, "O20": -0.72}, "work_function_eV": {"the_layer_alone": 6.26, "with_it": 5.52}, "wavenumbers_cm-1": "386i 17i 27 37 49 51 60 70 80 84 90 126 138 154 189 192 224 251 269 302 352 402 411 433 440 472 485 491 532 588 594 640 675 779 930 938 999 1009 1010 1016 1174 1254 1342 1344 1356 1401 1412 1420 1431 1502 1518 1922 1998 2950 2960 3011 3021 3055 3063 3121", "to_the_nearest_spectators_Å": ["H5–O(l) 2.47", "H12–O(l) 2.71", "O20–O(l) 2.90"], "structure_Å": "Ir1 0.00 0.00 2.04; C2 0.88 3.54 4.34; H3 -0.12 3.61 4.80; H4 1.65 3.81 5.06; H5 0.90 4.26 3.50; C6 1.09 2.16 3.79; O7 0.04 1.70 3.18; C8 2.31 1.51 3.96; H9 3.09 2.06 4.47; C10 2.59 0.19 3.59; C11 3.90 -0.45 3.95; H12 4.26 -1.06 3.12; H13 3.74 -1.13 4.81; H14 4.65 0.30 4.22; O15 1.78 -0.59 2.97; C16 -1.50 -0.57 2.98; O17 -2.44 -0.96 3.51; C18 0.16 -3.04 2.04; O19 0.20 -3.04 3.20; O20 0.19 -4.86 1.49; Ir(s) -1.30 0.04 -0.15; Ir(s) 0.05 -2.27 0.26; Ir(s) 1.44 0.03 -0.17; Ir(s) 1.40 -4.64 -0.13; Ir(s) -1.20 -4.64 -0.04; O(l) 0.10 3.88 1.19; O(l) 4.06 -3.04 1.28; O(l) -2.63 -5.46 1.20"}}, "notes": ["Some of the clean face's values are from a cell of another width."], "doubts": ["Some of these results are doubtful; see the notes after them."], "notes_on_the_results": {"doubts": ["On the clean face, past the top the new bond has formed, but the products are still joined. DFT didn't follow the rest of the way, so the barrier may be too low."]}, "run_times": ["a search for a fragment's layers with the learned potential PET-MAD (179 atoms): 2,130 s on 16 vCPUs (AMD EPYC).", "anneals by molecular dynamics, and relaxations with a learned potential, and not DFT (162 atoms): 146 s on one shared H100.", "relaxations with a learned potential, and not DFT (162 atoms): 1 s on one shared H100.", "rev-vdW-DF2 relaxation of a slab in our DFT code, 4 runs (162 atoms): 179 to 242 s each on 16 vCPUs (AMD EPYC).", "a run of our DFT code that needed more memory, 3 runs (162 to 182 atoms): 199 to 674 s each on 16 vCPUs (AMD EPYC, Intel Xeon).", "rev-vdW-DF2 single point on a slab in our DFT code, with a search for lower electronic states, 3 runs (162 to 182 atoms): 805 to 1,369 s each on 32 vCPUs (Intel Xeon).", "a search for a fragment's poses with the learned potential PET-MAD (169 atoms): 3,458 s on 16 vCPUs (AMD EPYC).", "a search for a step's saddles with the learned potential PET-MAD, 3 runs (170 to 182 atoms): 4,845 to 5,763 s each on 16 vCPUs (AMD EPYC, Intel Xeon).", "a search for a fragment's poses among spectators with the learned potential PET-MAD (181 atoms): 2,029 s on 16 vCPUs (Intel Xeon).", "rev-vdW-DF2 search for a saddle and its ends in our DFT code, with the learned potential PET-MAD choosing the steps, 2 runs (182 atoms): 4,694 to 12,000 s each on 16 vCPUs (Intel Xeon).", "r²SCAN+rVV10 single point on a slab in our DFT code, with a search for lower electronic states, 2 runs (162 to 182 atoms): 582 to 2,815 s each on 16 vCPUs (AMD EPYC, Intel Xeon).", "optB88-vdW single point on a slab in our DFT code, with a search for lower electronic states, 2 runs (162 to 182 atoms): 294 to 315 s each on 16 vCPUs (AMD EPYC).", "RPBE single point on a slab in our DFT code, with a search for lower electronic states, 2 runs (162 to 182 atoms): 204 to 359 s each on 16 vCPUs (Intel Xeon).", "rev-vdW-DF2 single point on a slab in our DFT code, with a search for lower electronic states (162 atoms): 308 s on 16 vCPUs (Intel Xeon).", "rev-vdW-DF2 force constants of an adsorbate by finite differences in our DFT code, 4 runs (182 atoms): 1,911 to 3,585 s each on 16 vCPUs (AMD EPYC, Intel Xeon)."]}